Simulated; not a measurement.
{"formula": "La2O2(CN2)", "space_group": "P-3m1", "property": "Seebeck coefficient against doping and temperature", "of": {"carriers": "electrons"}, "method": {"name": "Boltzmann equation at a constant relaxation time, on r²SCAN's bands with spin–orbit coupling", "program": "The DFT code and BoltzTraP2 26.3.1", "known_error": "In our only tests with gaps over 1 eV in r²SCAN, on three oxides and TiCoSb, whose gaps reach 2.2 eV, it fell short of all 14 measured coefficients, typically by a third. Our checks add no k-points between the lines that a note describes, so a value can occasionally be off by several times what they show, above all where many bands cross near an edge, as in a supercell."}, "notes": ["Each mass is that of one parabolic band with as many electrons and the same conductivity or Seebeck coefficient.", "While one sign of carrier conducts, the coefficient depends on how the relaxation time changes with energy, and not on its length. The second set of values has scattering in proportion to the density of states, which in doped crystals missed measurements by more, nearly always falling short, and sometimes had the wrong sign.", "The highest power factor is sought among the dopings of 10¹⁷ to 10²¹ per cm³ that give the coefficient the carriers' own sign, and leave the Fermi level within 0.5 eV of the gap.", "Doping only moves the Fermi level in the static crystal's bands, which is crude at 10²¹ per cm³. Phonon drag and polarons are left out, and whether the crystal can be so doped or so heated isn't calculated.", "The remaining notes are on the crystal's structure and ground state.", "The gap in r²SCAN is typically 20 to 30% too narrow, by our tests."], "caution": "Some of these results are doubtful; see the notes after them.", "structure": {"cell": {"a": 3.999, "c": 8.404}, "sites": [["La", "2d", "1/3", "2/3", 0.3173], ["C", "1a", 0, 0, 0], ["O", "2d", "1/3", "2/3", 0.6034], ["N", "2c", 0, 0, 0.1462]], "relaxed_in": "r²SCAN", "starting_structure": "a calculated one, made by putting other elements into a structure from the Materials Project or the Crystallography Open Database and relaxing it with the learned potential PET-OMat"}, "values": {"net_doping_per_cm3": [1e+18, 1e+19, 1e+20, 1e+21], "seebeck_coefficient_microvolt_per_K": {"300 K": [-645, -447, -252, -80], "600 K": [-722, -524, -326, -139], "900 K": [-767, -568, -371, -178]}, "seebeck_coefficient_with_scattering_by_density_of_states_microvolt_per_K": {"300 K": [-601, -403, -213, -53], "600 K": [-680, -482, -285, -95], "900 K": [-724, -526, -328, -134]}, "seebeck_coefficient_by_axis_microvolt_per_K": {"a": {"300 K": [-647, -449, -254, -79], "600 K": [-720, -521, -324, -133], "900 K": [-760, -561, -363, -168]}, "c": {"300 K": [-563, -364, -168, -150], "600 K": [-832, -635, -450, -335], "900 K": [-920, -722, -525, -330]}}, "conductivity_over_relaxation_time_1e18_per_ohm_m_s": {"300 K": [0.016, 0.16, 1.5, 13], "600 K": [0.012, 0.12, 1.2, 10], "900 K": [0.0093, 0.093, 0.92, 8.0]}, "conductivity_over_relaxation_time_by_axis_1e18_per_ohm_m_s": {"a": {"300 K": [0.023, 0.23, 2.2, 19], "600 K": [0.018, 0.18, 1.8, 15], "900 K": [0.013, 0.13, 1.3, 11]}, "c": {"300 K": [0.0012, 0.012, 0.097, 0.27], "600 K": [0.00085, 0.0084, 0.083, 0.9], "900 K": [0.0013, 0.013, 0.13, 1.4]}}, "fermi_level_above_the_conduction_band_bottom_eV": {"300 K": [-0.13, -0.07, -0.01, 0.09], "600 K": [-0.32, -0.2, -0.08, 0.07], "900 K": [-0.54, -0.36, -0.18, 0.02]}, "conductivity_mass_in_electron_masses": {"300 K": [1.8, 1.8, 1.8, 2.2], "600 K": [2.3, 2.3, 2.3, 2.7], "900 K": [3.0, 3.0, 3.1, 3.5]}, "seebeck_mass_in_electron_masses": {"300 K": [3.2, 3.2, 3.2, 2.8], "600 K": [2.9, 2.9, 2.9, 2.7], "900 K": [2.8, 2.8, 2.8, 2.6]}, "highest_power_factor_over_relaxation_time_1e10_W_per_m_K2_s": {"300 K": 12, "600 K": 21, "900 K": 25}, "doping_at_that_power_factor_per_cm3": {"300 K": 3e+20, "600 K": 6e+20, "900 K": 9e+20}, "seebeck_coefficient_at_that_power_factor_microvolt_per_K": {"300 K": -163, "600 K": -177, "900 K": -184}, "gap_of_these_bands_eV": 4.07}, "ground_state": {"method": "r²SCAN", "program": "dft", "energy_above_hull_meV_per_atom": 0, "magnetic_order": "none"}, "notes_on_the_results": {"notes": ["The bands have a gap of 4.07 eV, against a gap of 4.07 eV without spin–orbit coupling. r²SCAN puts empty f bands too low and filled ones too high, so these results would be unreliable if the narrow f bands of La lay near a band edge, which this calculation doesn't tell.", "Within 0.3 eV of their bottom, the conduction bands have minima at K (2 valleys), at Γ (one valley, 0.12 eV higher) and at a point near k = (0.25, 0, 0.27) (6 valleys, 0.26 eV higher). Here k is in the reciprocal axes of the conventional cell. Valleys with a barrier of under 15 meV between them count as one. Where two bands cross, the interpolation can make the crossing look like a valley.", "The sums count the calculated bands' states within 1.2 eV of the band edges, with BoltzTraP2's limit on the Fermi function's argument (fd._FD_XMAX) set to 60. For the second set, our script finds the mean squared velocity at each energy in bins of 0.005 meV, on up to eight randomly shifted k-meshes.", "BoltzTraP2 interpolated the bands from 1,344 k-points that symmetry leaves distinct, and misses further points near the edges by about 1 meV. The crystal's lattice planes lie up to 8.4 Å apart, so each k-point near a band edge was put on a line of 16 across the zone, at right angles to those planes. As a check, the sums were repeated with lines of half as many, and with a Fourier series that is smoother from one line to the next, each time with other random shifts. That changes the given tables of Seebeck coefficients and conductivities by 1% or less, with a coefficient's size taken as at least 86 μV/K and at most 500.", "The values without an axis are for grains of all orientations side by side. It can conduct under 5% as well along c as it does at best, so the coefficient there is of little use."]}, "run_times": {"this_property": ["r²SCAN+SOC single point with band energies, 2 runs (7 atoms, 108 k-points): 7 s (bands at 54 k-points) and 13 s (bands at 169 k-points) on 16 vCPUs (AMD EPYC).", "r²SCAN+SOC single point with band energies, 5 runs (7 atoms, 108 k-points): from 48 s to 97 s (both of those: bands at 233 k-points) on 4 vCPUs (Intel Xeon), summing to 5.7 min.", "BoltzTraP2, band interpolation and Boltzmann transport, 3 runs (7 atoms, 10 bands): from 25 s (680 irreducible k-points) to 42 s (1,344 irreducible k-points) on 4 vCPUs (AMD EPYC), summing to 1.7 min.", "BoltzTraP2, band interpolation and search for valleys (7 atoms, 10 bands, 187 irreducible k-points): 3 s on 4 vCPUs (Intel Xeon).", "Together these used 35 vCPU-minutes."]}}